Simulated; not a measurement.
{"material": "amorphous SiO₂/largely crystalline HfO₂ with an oxide layer of Li, at 10.9×10¹⁴ cations/cm²", "family": "thinner and thicker dipole layers between amorphous silica and largely crystalline hafnia", "design": {"dopant": "Li", "codopant": null, "share": 50, "cations": 12}, "added_cations_1e14_per_cm2": {"Li": 10.88}, "method": "Learned potentials made this structure. NEP89 quenched the two films, and PET-MAD relaxed them, and then, with every mass set to 25 u, melted the middle of the stack at 5000 K, held it at 3200 K for 4.5 ps, cooled it to 1400 K in 9 ps and then to 100 K, and relaxed it. r²SCAN at 500 eV (PAW, Γ point, dipole correction) then relaxed it for up to 12 steps, towards 0.12 eV/Å. Atoms tagged 0 stayed where the potentials put them, and those tagged 2 moved as one body. The undoped stacks' and crystalline oxides' values were calculated beforehand in the DFT code, with the same PAW files. A threshold shift is the vacuum step of a blank, which is the same stack with a layer of HfO₂, less this stack's. The blank's layer has as many cations as this one. What HSE06 adds to the blank is taken from a blank with eight. No cell was tested for whether bonds still join the silica to the hafnia.", "check_against_measurements": "At this dose the method failed its check. With La, Al and Y, mean shifts from the blank were 0.37 V off, where predicting no shift gives 0.29, though the three came out in the measured order. From the stack with no layer, which wasn't the check's zero, they were 0.20 V off. The measured values were interpolated or scaled from other doses, and the other elements and quantities are unchecked at this one. No measured shift was compared for Li.", "limits": "There is no silicon channel, gate metal or fixed charge, and the layer was put at the interface by hand. The potentials have no explicit long-range electrostatics. PET-MAD's energies favour large dipoles more than r²SCAN's do, so it probably exaggerates differences between layers. The slab's free faces can set its gap. The melt's height is fixed by an assumed volume for each oxide, which the added thickness mostly repeats.", "note": "This is one small glass. Its step scatters from glass to glass by 0.6 to 1.2 V, depending on the layer, so only the mean of many is a prediction. A state's shares are as the DFT code divides it among the atoms, and another division would give other shares.", "zero_of_the_shifts": "The blank only adds HfO₂ to HfO₂, which should shift nothing, yet its vacuum step lies 0.41 ± 0.05 V from that of the stack with no layer, for an unknown cause. So the zero of these shifts is unsure by about that much, and those from the blank were mostly more negative than the measured ones.", "threshold_shift_of_all_cells_V": {"mean": -1.073, "standard_error": 0.085, "cells": 125, "mean_from_the_stack_with_no_layer": -0.671}, "r2SCAN": {"vacuum_step_hafnia_less_silica_eV": -0.742, "slab_gap_eV": 3.834, "highest_filled_state_shares": {"O": 0.91, "Si": 0.06, "Hf": 0.0, "Li": 0.03}, "lowest_empty_state_shares": {"O": 0.39, "Si": 0.0, "Hf": 0.61, "Li": 0.0}, "threshold_shift_V": -0.37, "largest_force_left_eV_per_angstrom": 0.098, "dopants": {"Li": {"effective_coordination_number": 3.06, "oxygen_bond_angstrom": 1.965, "share_of_its_oxygens_on_Si": 0.73, "share_of_its_oxygens_on_Hf": 0.55}}, "Si_O_Si_bridges": 39, "oxygens_on_one_Si": 19, "O_O_bonds": 0}, "structure_from_the_learned_potentials": {"cell_angstrom": [10.5, 10.5, 28.0], "elements": "O O O Si O Si Si Si O O O O O O Si O Si Si O O O O O O Si O Si O O Si Si Si O Si O O O Si Si O O O O O O O O Si O O O Si O Si O O O O O O Si O Si O Si O Si O Si O Si O O O O O O O Hf O O O O O O Hf Hf Hf O Hf O Hf O O Hf O O O O O O O O O O Hf O O Hf O O O O Hf O Hf Hf O O O O Hf O Hf O O Hf O O O Hf Hf O O Hf Hf Hf Hf O Hf Hf O O Hf Li Li O Li Li Li O Li Li Li O Li O Li O Li O Li", "tags": "101000111111111001111000110001010101111100111011101011100000001001110000112112112122122211111222121211211222112211112222212112211111212222212221111111111111111111", "positions_angstrom": [[5.251, 7.549, 12.349], [4.009, 0.845, 5.866], [4.733, 0.295, 12.603], [4.506, 9.771, 5.981], [3.148, 3.468, 6.334], [2.521, 4.906, 6.93], [3.54, 5.048, 9.888], [9.72, 2.918, 9.225], [4.614, 0.857, 15.254], [9.429, 6.894, 12.474], [8.303, 1.251, 12.595], [0.393, 1.866, 12.035], [2.28, 5.711, 10.647], [8.004, 9.086, 12.495], [3.206, 4.017, 14.132], [4.399, 2.02, 8.226], [7.486, 9.611, 6.172], [5.036, 2.76, 9.488], [4.402, 4.936, 13.47], [5.586, 1.65, 10.563], [2.505, 10.393, 13.969], [7.993, 0.663, 6.031], [10.472, 0.589, 6.416], [8.596, 8.468, 5.758], [4.698, 0.304, 10.955], [7.158, 7.068, 10.892], [9.773, 7.464, 6.314], [3.448, 8.718, 5.27], [9.188, 4.302, 8.444], [3.767, 0.882, 13.853], [3.411, 1.947, 6.929], [8.449, 7.842, 11.548], [0.634, 7.739, 5.425], [8.365, 4.405, 14.119], [2.069, 1.305, 7.587], [1.787, 4.77, 13.856], [1.879, 7.484, 12.538], [8.54, 10.354, 13.405], [2.303, 7.31, 10.995], [8.818, 2.779, 10.575], [2.666, 6.396, 6.222], [0.243, 10.16, 8.811], [9.254, 8.479, 10.279], [3.793, 3.497, 10.313], [9.1, 3.735, 12.868], [9.349, 5.873, 6.241], [5.649, 9.682, 10.05], [7.295, 9.22, 15.734], [1.317, 8.087, 9.944], [8.902, 1.745, 8.31], [6.303, 3.632, 9.182], [9.834, 4.478, 6.955], [4.94, 5.653, 10.529], [9.406, 2.349, 12.058], [0.751, 2.797, 9.35], [1.863, 9.152, 7.11], [10.144, 7.732, 7.891], [6.03, 9.548, 5.4], [9.42, 3.087, 6.15], [0.948, 4.583, 7.104], [9.185, 1.55, 6.709], [3.348, 5.159, 8.287], [5.398, 7.268, 10.678], [7.209, 9.273, 7.735], [2.166, 7.961, 5.996], [3.372, 2.475, 13.539], [10.45, 8.6, 9.24], [9.492, 5.341, 14.87], [1.078, 0.036, 7.471], [4.611, 9.432, 7.579], [5.838, 8.989, 8.533], [5.655, 7.423, 8.922], [0.37, 4.164, 19.138], [5.734, 7.647, 18.985], [1.65, 4.242, 22.678], [8.134, 4.358, 18.226], [5.865, 0.773, 18.965], [4.088, 0.733, 22.728], [6.976, 2.559, 18.584], [8.441, 1.931, 17.495], [1.685, 2.496, 20.721], [4.209, 7.584, 15.146], [1.648, 0.742, 22.674], [6.901, 7.737, 22.678], [0.511, 0.738, 19.106], [5.526, 4.236, 21.204], [0.278, 4.239, 21.202], [8.194, 5.985, 22.302], [2.851, 4.014, 18.536], [4.44, 4.4, 17.38], [7.421, 10.466, 14.664], [1.598, 5.75, 18.586], [0.212, 5.751, 17.151], [4.091, 4.235, 22.728], [5.526, 0.734, 21.206], [9.339, 0.738, 22.73], [3.732, 7.901, 10.496], [1.687, 9.487, 20.72], [6.049, 9.476, 16.794], [9.342, 4.237, 22.728], [0.721, 9.558, 16.974], [0.866, 7.765, 18.862], [9.658, 2.49, 20.912], [3.51, 3.991, 15.719], [8.545, 7.193, 18.154], [8.192, 9.485, 22.304], [9.662, 9.49, 20.914], [4.409, 2.485, 20.915], [4.687, 7.694, 17.099], [3.313, 6.341, 17.673], [6.936, 5.988, 20.719], [9.66, 5.988, 20.909], [3.621, 9.276, 17.747], [0.55, 6.33, 13.677], [5.831, 5.896, 16.914], [9.471, 3.916, 16.798], [8.191, 2.487, 22.305], [4.411, 9.484, 20.912], [6.937, 9.482, 20.721], [6.901, 4.239, 22.675], [1.65, 7.736, 22.672], [4.674, 0.614, 17.246], [1.687, 5.984, 20.716], [10.121, 7.804, 17.037], [10.01, 10.189, 13.939], [4.411, 5.985, 20.912], [0.275, 0.741, 21.205], [5.514, 2.58, 17.138], [2.905, 1.113, 18.077], [5.716, 4.297, 19.097], [1.818, 9.734, 18.562], [1.467, 2.491, 18.548], [9.342, 7.735, 22.725], [7.139, 5.366, 13.719], [0.278, 7.736, 21.2], [5.529, 7.734, 21.205], [2.942, 5.984, 22.3], [2.941, 2.486, 22.303], [4.091, 7.734, 22.729], [7.066, 6.066, 18.624], [2.942, 9.484, 22.302], [6.934, 2.485, 20.722], [6.898, 0.736, 22.675], [5.513, 6.6, 14.0], [3.193, 8.615, 13.645], [7.361, 2.027, 9.696], [0.387, 7.604, 15.117], [5.139, 4.196, 11.915], [2.996, 9.335, 9.371], [0.907, 9.565, 14.983], [8.683, 9.222, 16.548], [9.691, 0.519, 17.074], [0.946, 0.563, 13.127], [1.701, 1.785, 10.58], [3.215, 0.335, 10.409], [7.001, 1.816, 15.379], [8.087, 3.356, 15.318], [6.792, 9.388, 18.832], [6.992, 7.817, 14.987], [7.025, 5.298, 9.347], [0.486, 2.68, 16.847], [8.402, 6.949, 14.188]]}, "structure_after_r2SCAN": {"cell_angstrom": [10.5, 10.5, 28.0], "elements": "O O O Si O Si Si Si O O O O O O Si O Si Si O O O O O O Si O Si O O Si Si Si O Si O O O Si Si O O O O O O O O Si O O O Si O Si O O O O O O Si O Si O Si O Si O Si O Si O O O O O O O Hf O O O O O O Hf Hf Hf O Hf O Hf O O Hf O O O O O O O O O O Hf O O Hf O O O O Hf O Hf Hf O O O O Hf O Hf O O Hf O O O Hf Hf O O Hf Hf Hf Hf O Hf Hf O O Hf Li Li O Li Li Li O Li Li Li O Li O Li O Li O Li", "tags": "101000111111111001111000110001010101111100111011101011100000001001110000112112112122122211111222121211211222112211112222212112211111212222212221111111111111111111", "positions_angstrom": [[5.258, 7.414, 12.308], [4.009, 0.845, 5.866], [4.717, 0.129, 12.529], [4.506, 9.771, 5.981], [3.148, 3.468, 6.334], [2.521, 4.906, 6.93], [3.517, 4.993, 9.878], [9.717, 2.915, 9.223], [4.536, 0.629, 15.135], [9.411, 6.743, 12.341], [8.288, 1.114, 12.531], [0.384, 1.616, 11.901], [2.248, 5.661, 10.606], [7.959, 8.947, 12.42], [3.159, 3.796, 13.966], [4.399, 2.02, 8.226], [7.486, 9.611, 6.172], [5.03, 2.73, 9.498], [4.374, 4.708, 13.334], [5.557, 1.626, 10.584], [2.458, 10.166, 13.828], [7.993, 0.663, 6.031], [10.472, 0.589, 6.416], [8.596, 8.468, 5.758], [4.683, 0.254, 10.903], [7.151, 6.95, 10.815], [9.773, 7.464, 6.314], [3.448, 8.718, 5.27], [9.188, 4.302, 8.444], [3.701, 0.676, 13.737], [3.411, 1.947, 6.929], [8.433, 7.729, 11.464], [0.634, 7.739, 5.425], [8.354, 4.201, 14.022], [2.069, 1.305, 7.587], [1.753, 4.56, 13.667], [1.849, 7.373, 12.497], [8.498, 10.202, 13.333], [2.289, 7.257, 10.956], [8.813, 2.723, 10.565], [2.666, 6.396, 6.222], [0.243, 10.16, 8.811], [9.24, 8.442, 10.242], [3.768, 3.447, 10.302], [9.248, 3.553, 12.861], [9.349, 5.873, 6.241], [5.674, 9.689, 10.021], [7.254, 8.978, 15.604], [1.322, 8.069, 9.916], [8.902, 1.745, 8.31], [6.318, 3.582, 9.221], [9.834, 4.478, 6.955], [4.927, 5.586, 10.479], [9.429, 2.178, 11.998], [0.748, 2.819, 9.347], [1.863, 9.152, 7.11], [10.144, 7.732, 7.891], [6.03, 9.548, 5.4], [9.42, 3.087, 6.15], [0.948, 4.583, 7.104], [9.185, 1.55, 6.709], [3.348, 5.159, 8.287], [5.39, 7.18, 10.641], [7.209, 9.273, 7.735], [2.166, 7.961, 5.996], [3.292, 2.253, 13.389], [10.452, 8.598, 9.23], [9.418, 5.192, 14.784], [1.078, 0.036, 7.471], [4.611, 9.432, 7.579], [5.838, 8.989, 8.533], [5.655, 7.423, 8.922], [0.303, 3.855, 18.935], [5.694, 7.35, 18.814], [1.606, 3.935, 22.491], [8.086, 4.056, 18.078], [5.808, 0.484, 18.802], [4.045, 0.426, 22.541], [6.941, 2.264, 18.409], [8.401, 1.629, 17.336], [1.642, 2.188, 20.535], [4.169, 7.331, 15.015], [1.605, 0.435, 22.488], [6.858, 7.43, 22.492], [0.451, 0.444, 18.924], [5.483, 3.929, 21.018], [0.235, 3.932, 21.016], [8.151, 5.678, 22.116], [2.799, 3.709, 18.349], [4.396, 4.101, 17.204], [7.374, 10.265, 14.581], [1.57, 5.448, 18.415], [0.207, 5.468, 16.978], [4.048, 3.928, 22.542], [5.483, 0.427, 21.019], [9.296, 0.431, 22.544], [3.729, 7.844, 10.482], [1.644, 9.18, 20.534], [5.999, 9.201, 16.65], [9.299, 3.93, 22.541], [0.69, 9.271, 16.801], [0.807, 7.467, 18.692], [9.614, 2.183, 20.726], [3.438, 3.748, 15.554], [8.493, 6.854, 17.938], [8.149, 9.178, 22.117], [9.619, 9.183, 20.728], [4.366, 2.178, 20.728], [4.63, 7.406, 16.968], [3.283, 6.043, 17.531], [6.893, 5.68, 20.532], [9.617, 5.68, 20.722], [3.57, 8.982, 17.593], [0.515, 6.118, 13.521], [5.784, 5.607, 16.718], [9.47, 3.674, 16.675], [8.148, 2.18, 22.119], [4.368, 9.177, 20.726], [6.894, 9.174, 20.535], [6.858, 3.932, 22.488], [1.607, 7.429, 22.485], [4.616, 0.323, 17.102], [1.644, 5.677, 20.529], [10.087, 7.522, 16.872], [9.966, 10.02, 13.866], [4.368, 5.678, 20.726], [0.232, 0.434, 21.018], [5.493, 2.294, 16.955], [2.848, 0.808, 17.91], [5.661, 4.003, 18.917], [1.764, 9.446, 18.387], [1.413, 2.184, 18.35], [9.299, 7.428, 22.538], [7.115, 5.105, 13.527], [0.235, 7.429, 21.013], [5.486, 7.427, 21.019], [2.899, 5.677, 22.114], [2.898, 2.179, 22.117], [4.048, 7.427, 22.542], [7.01, 5.76, 18.438], [2.899, 9.176, 22.116], [6.891, 2.178, 20.536], [6.855, 0.429, 22.488], [5.491, 6.363, 13.897], [3.215, 8.406, 13.583], [7.36, 1.945, 9.724], [0.381, 7.359, 14.974], [5.241, 4.074, 11.816], [2.993, 9.267, 9.323], [0.884, 9.313, 14.832], [8.639, 8.945, 16.418], [9.642, 0.229, 16.863], [0.909, 0.312, 12.996], [1.718, 1.734, 10.519], [3.216, 0.289, 10.321], [6.934, 1.624, 15.319], [8.056, 3.145, 15.203], [6.743, 9.098, 18.649], [6.967, 7.577, 14.84], [7.052, 5.252, 9.371], [0.449, 2.395, 16.646], [8.365, 6.728, 14.036]]}, "run_times": ["melt and quench of 2 cells with the learned potential PET-MAD, 64 runs (162 atoms): 2,382 to 5,534 s each on 4 vCPUs (AMD EPYC, Intel Xeon).", "r²SCAN relaxation, 125 runs (162 atoms): 84 to 815 s each on 16 vCPUs (AMD EPYC, Intel Xeon).", "HSE06 single point, 4 runs (162 atoms): 413 to 590 s each on 16 vCPUs (AMD EPYC)."]}